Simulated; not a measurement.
{"material": "A free film of tetragonal (P4₂/nmc) ZrO2 with (101) faces, 6 layers of cations thick, at its crystal's own lattice, bare, doped with 1 × (1 Ge for Zr) in the cell", "series": ["A free film of a compound in the phase tetragonal (P4₂/nmc) with (101) faces, 6 layers of cations thick, at its crystal's own lattice, bare, doped with 1 × (1 Ge for the host's cation) in the cell. What changes is the compound.", "A free film of ZrO2, 6 layers of cations thick, with 4 in each, at its crystal's own lattice, doped with 1 × (1 Ge for Zr) in the cell. What changes is the phase and its face.", "A free film of tetragonal (P4₂/nmc) ZrO2 with (101) faces, 6 layers of cations thick, at its crystal's own lattice, bare, doped with 1 × (a dopant's neutral group) in the cell. What changes is the dopant.", "A free film of tetragonal (P4₂/nmc) ZrO2 with (101) faces, 6 layers of cations thick, at its crystal's own lattice, with both faces ended alike, doped with 1 × (1 Ge for Zr) in the cell. What changes is the ending."], "method": "Plane-wave PAW DFT in VASP 6.6.1, with static nuclei and a 600 eV cutoff, on a neutral periodic film of Zr23GeO48 with 14 Å of vacuum and a dipole correction. It was cut from the crystal's r²SCAN+rVV10 structure (indexed on a cell of 3.595, 3.595 and 5.204 Å at 90.0°, 90.0° and 90.0°), with a face of 7.189 × 7.275 Å at 60.4°. Energies are on a 1×2 k-mesh that is shifted off Γ. Levels are on a 2×2 one with Γ, which can miss a band's edge, and so are HSE06's energies, as differences from r²SCAN+rVV10's. One-shot HSE06 is HSE06's energy and levels on r²SCAN+rVV10's orbitals, without self-consistency. There is no vibrational energy, substrate or electrode. The cell has 24 cation sites, 4 in each layer, so the dopants aren't dilute. At each depth the learned potential PET-MAD, with an electrostatic term of ours, searched their sites and surroundings, from the undoped film's r²SCAN+rVV10 structure. The dopants stay in the named layers of cations, or for an anion beside them, and anything that only balances their charge may lie about a layer further. The middle is only 2 layers under a face's, so it isn't the bulk. It is both central layers, which dopants may share, so the sign of the vacuum's step there can depend on which the search took. r²SCAN+rVV10 relaxed the lowest few, with every atom free and steps from PET-MAD, and the other functionals' values are single points on the lowest that keeps the phase, or failing that the lowest. For the solution energy the undoped film takes up 1 cation of rutile GeO2 and gives off 1 cation of monoclinic ZrO2. By our own mark, a doped film keeps its phase if the bonds of the half of its cations that lie furthest from the dopants are, as vectors, within 0.16 Å of the undoped film's on average.", "known_errors": ["r²SCAN+rVV10's segregation energies, against 4 estimated from annealed surfaces (Y in ZrO2 and Al2O3, Ca in MgO and Mg in Al2O3): 143% off on average (our mark is 50%), and 3 are too large in size; 4 of 4 have the right sign. This missed our marks. Their trends across dopants, and the solution energies, are unchecked.", "The crystals' ionisation energies in HSE06, one-shot or self-consistent, against 9 from photoemission on oxides and GaN: 7% off on average (our mark is 10%), and 3 are too large in size; the changes between them are 71% off (mark 50%), and 24 of 27 go the right way. This missed our marks.", "A search with twice the effort, from another seed, found a lower form, by over 0.05 eV a cell, in 3 of 35 of the dopants' depths that keep their phase. The largest gain was 1.05 eV a cell, or 70% of their mean solution energy.", "In PBEsol, Quantum ESPRESSO's energies for each area differ from VASP's by 1.1% on average, in 82 of our bare films.", "On average over the 319 of our bare ZrO2 films that had both, one-shot HSE06 differs from self-consistent HSE06 by 0.2% in the energy for each area, +0.05 eV (+0.6%) in the ionisation energy and +0.12 eV (+2.4%) in the gap.", "A dopant's own empty level may be further off. One-shot gaps are wider than self-consistent ones by 10% in TiO2, 32% in CeO2, and within 5% of them in our other compounds that had both.", "A doped film often has several nearly tied forms, and which is lowest can change the vacuum's step by 1 eV, or as much as its whole size."], "thickness_at_the_crystal's_density_nm": 1.77, "segregation_energy_eV_per_Ge": {"about": "The film's energy with the dopants there, over that with them in its middle.", "in the top layer": {"r²SCAN+rVV10": 0.014, "r²SCAN": 0.006, "PBEsol": 0.019, "LDA": 0.011, "one-shot HSE06": 0.011, "methods_agree_on_the_sign": "too close to tell"}, "in the second layer": {"r²SCAN+rVV10": -0.08, "r²SCAN": -0.079, "PBEsol": -0.048, "LDA": -0.053, "one-shot HSE06": -0.069, "methods_agree_on_the_sign": "yes"}}, "about_the_edges": "Against the vacuum beside each face. The film's own edges are its last filled and first empty levels, wherever in the film they lie.", "the_undoped_film's_own_edges_eV": {"r²SCAN+rVV10": {"top": {"ionisation_energy": 7.14, "electron_affinity": 2.93}, "bottom": {"ionisation_energy": 7.14, "electron_affinity": 2.93}, "gap": 4.21}, "one-shot HSE06": {"top": {"ionisation_energy": 7.88, "electron_affinity": 2.45}, "bottom": {"ionisation_energy": 7.88, "electron_affinity": 2.45}, "gap": 5.44}}, "about_the_sites": "Coordinations are Hoppe's effective ones, with their weighted bond lengths, and charges are Bader's.", "with_the_dopants": {"in the top layer": {"search": "PET-MAD relaxed 181 starts, of which 0 left the phase, and r²SCAN+rVV10 relaxed 3. Of PET-MAD's starts, 7 came from the forms that like dopants or hosts take. The others ended +0.00 and +0.30 eV from this one.", "r²SCAN+rVV10_change_in_the_bonds_far_from_them_A": 0.01, "that_change_in_each_layer_from_the_top_A": [0.38, 0.2, 0.06, 0.02, 0.01, 0.01], "solution_energy_eV_per_Ge": {"r²SCAN+rVV10": 0.313, "r²SCAN": 0.256, "PBEsol": 0.18, "LDA": 0.298, "one-shot HSE06": 0.237, "methods_agree_on_the_sign": "yes"}, "change_from_the_undoped_film_in_the_top's_vacuum_over_the_bottom's_eV": {"r²SCAN+rVV10": 0.01, "r²SCAN": 0.01, "PBEsol": 0.0, "LDA": 0.0}, "the_film's_own_edges_eV": {"r²SCAN+rVV10": {"top": {"ionisation_energy": 7.03, "electron_affinity": 2.9}, "bottom": {"ionisation_energy": 7.02, "electron_affinity": 2.9}, "gap": 4.12}, "one-shot HSE06": {"top": {"ionisation_energy": 7.79, "electron_affinity": 2.41}, "bottom": {"ionisation_energy": 7.79, "electron_affinity": 2.4}, "gap": 5.39}}, "r²SCAN+rVV10_sites": [{"what": "Ge", "depth_under_the_top_layer_A": -0.04, "coordination": 4.0, "bond_A": 1.811, "bader_charge_e": 2.4}]}, "in the second layer": {"search": "PET-MAD relaxed 204 starts, of which 1 left the phase, and r²SCAN+rVV10 relaxed 3. Of PET-MAD's starts, 6 came from the forms that like dopants or hosts take. The others ended +0.00 and +0.01 eV from this one.", "r²SCAN+rVV10_change_in_the_bonds_far_from_them_A": 0.04, "that_change_in_each_layer_from_the_top_A": [0.21, 0.25, 0.16, 0.06, 0.03, 0.03], "solution_energy_eV_per_Ge": {"r²SCAN+rVV10": 0.219, "r²SCAN": 0.171, "PBEsol": 0.113, "LDA": 0.234, "one-shot HSE06": 0.157, "methods_agree_on_the_sign": "yes"}, "change_from_the_undoped_film_in_the_top's_vacuum_over_the_bottom's_eV": {"r²SCAN+rVV10": -0.22, "r²SCAN": -0.22, "PBEsol": -0.2, "LDA": -0.2}, "the_film's_own_edges_eV": {"r²SCAN+rVV10": {"top": {"ionisation_energy": 6.92, "electron_affinity": 2.67}, "bottom": {"ionisation_energy": 7.14, "electron_affinity": 2.89}, "gap": 4.25}, "one-shot HSE06": {"top": {"ionisation_energy": 7.67, "electron_affinity": 2.17}, "bottom": {"ionisation_energy": 7.88, "electron_affinity": 2.39}, "gap": 5.49}}, "r²SCAN+rVV10_sites": [{"what": "Ge", "depth_under_the_top_layer_A": 2.93, "coordination": 4.0, "bond_A": 1.802, "bader_charge_e": 2.46}]}, "in the middle": {"search": "PET-MAD relaxed 182 starts, of which 32 left the phase, and r²SCAN+rVV10 relaxed 3. Of PET-MAD's starts, 8 came from the forms that like dopants or hosts take. The others ended +0.00 and +0.05 eV from this one.", "r²SCAN+rVV10_change_in_the_bonds_far_from_them_A": 0.09, "that_change_in_each_layer_from_the_top_A": [0.04, 0.07, 0.16, 0.25, 0.2, 0.17], "solution_energy_eV_per_Ge": {"r²SCAN+rVV10": 0.299, "r²SCAN": 0.25, "PBEsol": 0.161, "LDA": 0.287, "one-shot HSE06": 0.226, "methods_agree_on_the_sign": "yes"}, "change_from_the_undoped_film_in_the_top's_vacuum_over_the_bottom's_eV": {"r²SCAN+rVV10": -0.03, "r²SCAN": -0.03, "PBEsol": -0.02, "LDA": -0.02}, "the_film's_own_edges_eV": {"r²SCAN+rVV10": {"top": {"ionisation_energy": 7.14, "electron_affinity": 2.84}, "bottom": {"ionisation_energy": 7.17, "electron_affinity": 2.87}, "gap": 4.29}, "one-shot HSE06": {"top": {"ionisation_energy": 7.88, "electron_affinity": 2.34}, "bottom": {"ionisation_energy": 7.91, "electron_affinity": 2.37}, "gap": 5.54}}, "r²SCAN+rVV10_sites": [{"what": "Ge", "depth_under_the_top_layer_A": 8.78, "coordination": 4.0, "bond_A": 1.806, "bader_charge_e": 2.46}]}}, "r²SCAN+rVV10_structure_with_the_dopants_in_the_second_layer": {"cell_A": [[7.189, 0.0, 0.0], [3.595, 6.325, 0.0], [0.0, 0.0, 30.3]], "fractional_positions": {"O": "0.6425 0.2799 0.7691; 0.0828 0.2798 0.7691; 0.6470 0.7108 0.7684; 0.1269 0.7510 0.7638; 0.7593 0.9434 0.7219; 0.3022 0.9432 0.7219; 0.3083 0.3884 0.7191; 0.7935 0.4180 0.7050; 0.9826 0.6225 0.6765; 0.3998 0.6224 0.6765; 0.9862 0.0324 0.6744; 0.4604 0.0839 0.6621; 0.0650 0.2940 0.6276; 0.6458 0.2940 0.6276; 0.6566 0.6917 0.6249; 0.1311 0.7426 0.6159; 0.7504 0.9504 0.5804; 0.3040 0.9504 0.5804; 0.3166 0.3717 0.5768; 0.8000 0.4049 0.5602; 0.4334 0.6133 0.5305; 0.9581 0.6133 0.5305; 0.9782 0.0484 0.5238; 0.4735 0.0582 0.5199; 0.1057 0.2775 0.4820; 0.6218 0.2775 0.4820; 0.6486 0.7075 0.4760; 0.1413 0.7222 0.4705; 0.7776 0.9407 0.4336; 0.2866 0.9406 0.4336; 0.3132 0.3787 0.4250; 0.8120 0.3813 0.4235; 0.4482 0.6031 0.3847; 0.9539 0.6032 0.3847; 0.9822 0.0402 0.3774; 0.4788 0.0471 0.3748; 0.1162 0.2680 0.3353; 0.6206 0.2680 0.3353; 0.6481 0.7091 0.3274; 0.1477 0.7101 0.3268; 0.2886 0.9312 0.2890; 0.7854 0.9311 0.2890; 0.3187 0.3675 0.2813; 0.8169 0.3712 0.2802; 0.4546 0.5941 0.2377; 0.9564 0.5941 0.2377; 0.9818 0.0415 0.2314; 0.4819 0.0416 0.2309", "Zr": "0.4612 0.5875 0.7432; 0.9560 0.5875 0.7432; 0.9538 0.0971 0.7420; 0.4553 0.0940 0.7409; 0.7992 0.9165 0.6487; 0.2892 0.9164 0.6487; 0.2869 0.4309 0.6480; 0.1270 0.2501 0.5509; 0.6277 0.2501 0.5509; 0.6285 0.7478 0.5504; 0.1253 0.7541 0.5492; 0.4643 0.5765 0.4537; 0.9638 0.5765 0.4537; 0.4612 0.0823 0.4529; 0.9619 0.0809 0.4528; 0.3006 0.9034 0.3571; 0.8005 0.9034 0.3571; 0.2974 0.4098 0.3550; 0.7967 0.4113 0.3548; 0.1382 0.2279 0.2621; 0.6387 0.2279 0.2621; 0.6305 0.7443 0.2582; 0.1310 0.7432 0.2581", "Ge": "0.7906 0.4235 0.6458"}}, "run_times": ["a crystal's r²SCAN+rVV10 relaxation in VASP, with steps from PET-MAD, 2 runs (12 atoms): 274 to 305 s each on 16 vCPUs (AMD EPYC).", "a search of the faces with the learned potential PET-MAD, 2 runs (72 atoms): 197 to 273 s each on 16 vCPUs (Intel Xeon).", "a film's r²SCAN+rVV10 relaxation in VASP, with steps from PET-MAD, 16 runs (72 atoms): 800 to 2,980 s each on 16 vCPUs (AMD EPYC, Intel Xeon).", "a search of the dopants' sites with the learned potential PET-MAD, 6 runs (72 atoms): 259 to 331 s each on 32 vCPUs (AMD EPYC, Intel Xeon).", "a search of the dopants' sites with the learned potential PET-MAD, 6 runs (72 atoms): 51 to 133 s each on 8 vCPUs (AMD EPYC, Intel Xeon).", "a film's single points in VASP, in r²SCAN+rVV10, r²SCAN, PBEsol and the LDA, with Bader's charges by critic2, 4 runs (72 atoms): 1,569 to 2,725 s each on 16 vCPUs (AMD EPYC).", "a film's one-shot HSE06 single point in VASP, after one in r²SCAN+rVV10, 4 runs (72 atoms): 1,350 to 1,881 s each on 32 vCPUs (AMD EPYC, Intel Xeon).", "a crystal's single points in VASP, in r²SCAN+rVV10, r²SCAN, PBEsol and the LDA, with Bader's charges by critic2, 2 runs (6 to 12 atoms): 253 to 263 s each on 8 vCPUs (AMD EPYC).", "a crystal's one-shot HSE06 single point in VASP, after one in r²SCAN+rVV10, 3 runs (6 to 12 atoms): 197 to 312 s each on 8 vCPUs (AMD EPYC).", "a crystal's r²SCAN+rVV10 relaxation in VASP, with steps from PET-MAD (6 atoms): 334 s on 8 vCPUs (AMD EPYC).", "a crystal's single points in VASP, in r²SCAN+rVV10, r²SCAN, PBEsol and the LDA, with Bader's charges by critic2 (12 atoms): 179 s on 16 vCPUs (AMD EPYC)."]}